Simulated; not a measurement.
{"formula": "Ba2SrSbO6", "space_group": "Fm-3m", "property": "Bader charges", "method": {"name": "r²SCAN, with Bader's analysis of the density", "program": "our DFT code", "known_error": "In our tests on over 100 crystals, our DFT code's and VASP's mean charges of an element differed by 0.01 e in the median, and by about 0.3 e at most, in perchlorates, where our DFT code's match a calculation with all the electrons."}, "notes": ["A Bader charge is not an oxidation state: in a salt it's usually smaller, and in an alloy it also counts how the atoms share the space.", "Our own script averages the atoms' charges, and gives any maximum of the density on a bond between two like atoms of a non-metal or metalloid to those atoms.", "Electrons between the atoms, as in an electride, count as an atom's unless the density has a maximum there.", "The values leave out spin–orbit coupling.", "The remaining notes are on the crystal's structure and ground state.", "r²SCAN can give a metal moments that are too large, or that the real one lacks, and can choose the wrong order."], "caution": "The crystal's structure or ground state is in some doubt; see the notes after the results.", "values": {"mean_charges_e": {"Ba": 1.61, "Sr": 1.58, "Sb": 3.06, "O": -1.31}, "mean_basin_volumes_Å3": {"Ba": 25.0, "Sr": 14.9, "Sb": 8.6, "O": 15.2}}, "structure": {"cell": {"a": 8.698}, "sites": [["Ba", "8c", 0.25, 0.25, 0.25], ["Sr", "4a", 0, 0, 0], ["Sb", "4b", 0.5, 0.5, 0.5], ["O", "24e", 0.2731, 0, 0]], "relaxed_in": "r²SCAN", "starting_structure": "a calculated one from the Open Quantum Materials Database"}, "ground_state": {"method": "r²SCAN", "program": "our DFT code", "energy_above_hull_meV_per_atom": 61, "magnetic_order": "ferromagnetic"}, "notes_on_the_results": {"notes": ["The remaining notes are on the crystal's structure and ground state.", "The crystal's carriers and moments are those of holes in its anions' p bands. A functional without exact exchange spreads such holes too far, and so can a hybrid on the same symmetric structure. A real crystal would probably trap them, on single anions or in bonds between two, and not be a magnetic metal."]}, "run_times": {"this_property": ["Our DFT code, r²SCAN single point with Bader charges (10 atoms, 8×8×8 k-mesh, spin-polarised): 43 s on 4 vCPUs (Intel Xeon)."]}}